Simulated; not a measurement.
{"material": "amorphous SiO₂/largely crystalline HfO₂ with an oxide layer of 75% W and 25% Ce", "family": "dipole layers between amorphous silica and largely crystalline hafnia", "design": {"dopant": "W", "codopant": "Ce", "share": 25}, "added_cations_1e14_per_cm2": {"Ce": 1.81, "W": 5.44}, "method": "Learned potentials made this structure. NEP89 quenched the two films, and PET-MAD relaxed them, and then, with every mass set to 25 u, melted the middle of the stack at 5000 K, held it at 3200 K for 4.5 ps, cooled it to 1400 K in 9 ps and then to 100 K, and relaxed it. r²SCAN at 500 eV (PAW, Γ point, dipole correction) then relaxed it for up to 12 steps, towards 0.12 eV/Å. Atoms tagged 0 stayed where the potentials put them, and those tagged 2 moved as one body. The undoped stacks' and crystalline oxides' values were calculated beforehand in the DFT code, with the same PAW files. A threshold shift is the vacuum step of a blank, which is the same stack with a layer of HfO₂, less this stack's.", "check_against_measurements": "This method missed its check: for six elements, differences between mean shifts were 0.32 V off, where 0.25 was allowed and predicting no change gives 0.44. That supports a large change's direction, and not its size. The other quantities are unchecked. No measured shift was compared for Ce. No measured shift was compared for W.", "limits": "There is no silicon channel, gate metal or fixed charge, and the layer was put at the interface by hand. The potentials have no explicit long-range electrostatics. PET-MAD's energies favour large dipoles more than r²SCAN's do, so it probably exaggerates differences between layers. The slab's free faces can set its gap. The melt's height is fixed by an assumed volume for each oxide, which the added thickness mostly repeats.", "note": "This is one small glass. Its step scatters from glass to glass by 0.6 to 1.2 V, depending on the layer, so only the mean of many is a prediction. A state's shares are as the DFT code divides it among the atoms, and another division would give other shares.", "zero_of_the_shifts": "The blank only adds HfO₂ to HfO₂, which should shift nothing, yet its vacuum step lies 0.26 ± 0.05 V from that of the stack with no layer, for an unknown cause. So the zero of these shifts is unsure by about that much, and those from the blank were mostly more negative than the measured ones.", "threshold_shift_of_all_cells_V": {"mean": -0.38, "standard_error": 0.066, "cells": 123, "mean_from_the_stack_with_no_layer": -0.108}, "r2SCAN": {"vacuum_step_hafnia_less_silica_eV": -1.317, "slab_gap_eV": 1.202, "highest_filled_state_shares": {"O": 0.94, "Si": 0.0, "Hf": 0.04, "W": 0.0, "Ce": 0.01}, "lowest_empty_state_shares": {"O": 0.04, "Si": 0.0, "Hf": 0.0, "W": 0.0, "Ce": 0.96}, "threshold_shift_V": -0.363, "largest_force_left_eV_per_angstrom": 0.106, "dopants": {"Ce": {"effective_coordination_number": 3.95, "oxygen_bond_angstrom": 2.205, "share_of_its_oxygens_on_Si": 0.1, "share_of_its_oxygens_on_Hf": 0.5}, "W": {"effective_coordination_number": 4.12, "oxygen_bond_angstrom": 1.81, "share_of_its_oxygens_on_Si": 0.28, "share_of_its_oxygens_on_Hf": 0.28}}, "Si_O_Si_bridges": 44, "oxygens_on_one_Si": 8, "O_O_bonds": 0}, "structure_from_the_learned_potentials": {"cell_angstrom": [10.5, 10.5, 31.0], "elements": "O O Si O O Si O Si Si O O O Si O O O O O O O O O O Si O O O O O Si Si O Si Si O O O O Si O O O O Si Si O Si Si Si O O Si Si O Si O O O Si O O O Si O Si O O Si O O O Si O O Hf O O O Hf O Hf O O O O O O Hf O O Hf O O O O O Hf O Hf O Hf O Hf O Hf Hf O Hf Hf Hf O Hf O O Hf O O Hf O Hf O Hf O O O O O O O O Hf Hf O Hf O O O O Hf O Hf O O O O O O O O W O O O W W O O W Ce O O O W O Ce W O O O O O O O O", "tags": "101110010000011110111100011001100101111000100010100000101101001000011010121221211211122112111121122211222212222121212122112212211112111222211212111111111111111111111111111111", "positions_angstrom": [[7.074, 7.754, 11.87], [4.267, 9.809, 9.038], [3.22, 1.137, 12.054], [10.251, 1.514, 11.935], [2.591, 2.377, 12.928], [1.011, 0.326, 6.991], [6.202, 9.382, 7.118], [9.724, 10.476, 12.397], [4.406, 6.244, 7.46], [1.91, 1.123, 5.89], [3.037, 5.492, 7.851], [6.726, 3.792, 5.43], [10.164, 8.204, 6.878], [1.039, 6.343, 10.26], [9.156, 0.23, 13.899], [2.902, 10.205, 12.763], [8.936, 3.784, 11.34], [7.624, 4.59, 7.848], [2.236, 8.967, 10.522], [8.92, 3.553, 16.188], [4.795, 1.407, 12.013], [2.712, 1.012, 10.502], [8.337, 10.475, 8.108], [10.288, 6.881, 9.42], [7.386, 8.302, 9.157], [1.794, 3.873, 9.528], [8.68, 9.758, 11.297], [5.408, 3.419, 7.712], [9.9, 5.67, 8.414], [2.005, 8.992, 12.139], [6.518, 6.821, 13.07], [10.489, 1.35, 7.697], [3.357, 1.663, 6.416], [1.685, 4.938, 10.709], [8.288, 2.269, 6.777], [0.894, 4.117, 11.849], [3.168, 5.42, 11.138], [2.956, 5.083, 13.6], [8.063, 8.335, 10.711], [9.252, 4.658, 5.926], [2.946, 2.609, 7.697], [0.332, 9.541, 6.265], [0.465, 9.398, 12.444], [2.288, 4.052, 8.026], [7.985, 3.82, 6.458], [8.599, 2.178, 9.412], [7.826, 2.869, 10.634], [4.647, 9.438, 7.497], [2.767, 10.17, 9.573], [0.233, 6.815, 6.243], [1.908, 10.267, 8.215], [6.268, 4.406, 8.701], [8.918, 1.454, 8.015], [4.84, 5.424, 6.094], [3.287, 3.522, 13.867], [10.433, 8.205, 8.493], [2.242, 6.167, 17.21], [6.565, 3.784, 10.148], [7.622, 9.087, 7.772], [9.219, 7.216, 10.574], [4.16, 0.255, 6.644], [5.475, 5.844, 8.668], [10.156, 3.14, 12.202], [4.175, 7.852, 7.25], [10.364, 5.351, 6.882], [8.543, 8.26, 6.719], [1.026, 4.237, 7.025], [3.428, 6.204, 12.53], [5.004, 6.453, 12.646], [4.233, 2.712, 5.5], [7.292, 1.822, 11.751], [5.255, 3.833, 6.115], [7.265, 9.839, 16.523], [6.637, 0.753, 25.509], [6.872, 2.493, 21.444], [6.64, 4.253, 25.519], [1.386, 0.751, 25.51], [7.978, 0.796, 21.799], [2.681, 9.494, 25.141], [0.241, 0.844, 21.952], [6.782, 5.881, 21.422], [9.407, 2.501, 23.75], [0.299, 2.568, 19.877], [6.834, 2.878, 17.562], [2.788, 0.715, 21.503], [9.078, 7.753, 25.562], [6.685, 6.0, 23.558], [4.225, 4.119, 20.09], [5.448, 4.308, 21.822], [6.682, 9.503, 23.552], [1.896, 6.049, 21.418], [2.908, 2.491, 19.753], [2.814, 7.695, 22.03], [2.81, 4.211, 21.591], [6.686, 2.509, 23.556], [6.18, 0.49, 14.189], [9.506, 4.308, 20.412], [1.434, 5.997, 23.558], [2.684, 2.497, 25.143], [6.638, 7.754, 25.511], [6.82, 9.622, 21.453], [8.342, 2.558, 20.051], [7.933, 9.5, 25.136], [4.154, 9.496, 23.75], [0.02, 0.751, 24.036], [7.934, 2.499, 25.14], [1.456, 8.134, 19.595], [7.934, 6.0, 25.143], [2.682, 5.995, 25.145], [0.019, 7.75, 24.037], [3.827, 7.747, 25.568], [4.155, 0.778, 19.962], [3.832, 4.245, 25.57], [5.451, 2.41, 19.988], [5.268, 7.747, 24.04], [6.048, 7.743, 21.767], [4.156, 5.997, 23.757], [9.47, 0.859, 20.364], [1.386, 7.747, 25.513], [0.023, 4.25, 24.04], [3.453, 6.053, 19.902], [1.911, 9.302, 21.406], [9.078, 0.747, 25.561], [9.405, 9.501, 23.744], [0.426, 5.812, 19.984], [3.826, 0.742, 25.563], [1.436, 2.507, 23.556], [8.845, 4.744, 18.453], [0.292, 4.155, 21.966], [3.734, 9.247, 20.192], [1.397, 1.434, 18.266], [5.273, 4.249, 24.044], [6.249, 5.084, 19.376], [1.637, 2.471, 21.461], [5.472, 0.63, 21.822], [4.159, 2.5, 23.756], [1.432, 9.498, 23.554], [9.082, 4.248, 25.564], [5.268, 0.747, 24.038], [8.652, 0.483, 18.328], [9.923, 7.644, 19.947], [1.389, 4.25, 25.518], [3.116, 0.427, 18.218], [9.406, 6.0, 23.754], [8.782, 8.098, 18.181], [1.54, 3.525, 17.678], [4.48, 5.632, 15.884], [0.633, 0.037, 19.483], [8.613, 9.302, 20.417], [6.157, 1.925, 13.273], [2.53, 7.555, 12.708], [5.866, 7.493, 17.713], [0.208, 7.902, 21.825], [7.647, 9.511, 18.199], [8.618, 4.621, 14.749], [4.875, 3.214, 13.85], [0.163, 1.179, 16.661], [2.793, 4.508, 16.924], [8.798, 1.259, 15.769], [7.99, 4.244, 21.801], [6.317, 7.635, 14.505], [9.794, 3.494, 13.75], [7.206, 4.531, 17.838], [7.124, 5.429, 16.232], [3.325, 7.933, 18.61], [5.317, 7.181, 16.022], [6.23, 9.917, 19.388], [4.167, 4.114, 17.974], [9.68, 5.918, 15.019], [2.768, 3.418, 15.398], [7.428, 5.526, 13.464], [8.502, 6.369, 20.578], [3.934, 8.242, 16.133], [7.38, 2.844, 14.291]]}, "structure_after_r2SCAN": {"cell_angstrom": [10.5, 10.5, 31.0], "elements": "O O Si O O Si O Si Si O O O Si O O O O O O O O O O Si O O O O O Si Si O Si Si O O O O Si O O O O Si Si O Si Si Si O O Si Si O Si O O O Si O O O Si O Si O O Si O O O Si O O Hf O O O Hf O Hf O O O O O O Hf O O Hf O O O O O Hf O Hf O Hf O Hf O Hf Hf O Hf Hf Hf O Hf O O Hf O O Hf O Hf O Hf O O O O O O O O Hf Hf O Hf O O O O Hf O Hf O O O O O O O O W O O O W W O O W Ce O O O W O Ce W O O O O O O O O", "tags": "101110010000011110111100011001100101111000100010100000101101001000011010121221211211122112111121122211222212222121212122112212211112111222211212111111111111111111111111111111", "positions_angstrom": [[7.142, 7.782, 11.92], [4.267, 9.809, 9.038], [3.282, 1.162, 11.986], [10.277, 1.544, 11.952], [2.665, 2.448, 12.783], [1.011, 0.326, 6.991], [6.202, 9.382, 7.118], [9.747, 10.501, 12.399], [4.406, 6.244, 7.46], [1.91, 1.123, 5.89], [3.037, 5.492, 7.851], [6.726, 3.792, 5.43], [10.164, 8.204, 6.878], [1.062, 6.368, 10.238], [9.12, 0.232, 13.878], [2.94, 10.257, 12.734], [8.968, 3.812, 11.288], [7.624, 4.59, 7.848], [2.228, 8.998, 10.528], [8.964, 3.38, 16.124], [4.867, 1.381, 11.973], [2.755, 1.038, 10.452], [8.337, 10.475, 8.108], [10.288, 6.881, 9.42], [7.386, 8.302, 9.157], [1.81, 3.882, 9.531], [8.737, 9.77, 11.272], [5.408, 3.419, 7.712], [9.9, 5.67, 8.414], [2.039, 9.028, 12.148], [6.57, 6.778, 13.056], [10.489, 1.35, 7.697], [3.357, 1.663, 6.416], [1.706, 4.967, 10.694], [8.288, 2.269, 6.777], [0.923, 4.157, 11.841], [3.187, 5.448, 11.118], [3.073, 5.112, 13.594], [8.086, 8.348, 10.714], [9.252, 4.658, 5.926], [2.946, 2.609, 7.697], [0.332, 9.541, 6.265], [0.504, 9.438, 12.483], [2.288, 4.052, 8.026], [7.985, 3.82, 6.458], [8.599, 2.178, 9.412], [7.841, 2.885, 10.626], [4.647, 9.438, 7.497], [2.772, 10.175, 9.562], [0.233, 6.815, 6.243], [1.908, 10.267, 8.215], [6.268, 4.406, 8.701], [8.918, 1.454, 8.015], [4.84, 5.424, 6.094], [3.343, 3.531, 13.79], [10.433, 8.205, 8.493], [2.133, 5.888, 17.162], [6.568, 3.787, 10.15], [7.622, 9.087, 7.772], [9.222, 7.211, 10.572], [4.16, 0.255, 6.644], [5.475, 5.844, 8.668], [10.179, 3.181, 12.168], [4.175, 7.852, 7.25], [10.364, 5.351, 6.882], [8.543, 8.26, 6.719], [1.026, 4.237, 7.025], [3.492, 6.234, 12.496], [5.078, 6.435, 12.544], [4.233, 2.712, 5.5], [7.344, 1.836, 11.754], [5.255, 3.833, 6.115], [7.038, 9.354, 16.457], [6.47, 0.309, 25.41], [6.723, 2.052, 21.344], [6.473, 3.808, 25.42], [1.219, 0.307, 25.41], [7.832, 0.358, 21.676], [2.514, 9.049, 25.041], [0.087, 0.383, 21.83], [6.632, 5.445, 21.336], [9.24, 2.057, 23.651], [0.157, 2.147, 19.776], [6.839, 2.468, 17.333], [2.644, 0.301, 21.412], [8.911, 7.309, 25.462], [6.518, 5.555, 23.458], [4.071, 3.686, 19.99], [5.296, 3.876, 21.702], [6.515, 9.058, 23.453], [1.754, 5.622, 21.339], [2.755, 2.061, 19.638], [2.651, 7.273, 21.94], [2.661, 3.768, 21.491], [6.519, 2.065, 23.456], [6.221, 0.464, 14.207], [9.353, 3.883, 20.351], [1.267, 5.553, 23.458], [2.517, 2.052, 25.044], [6.471, 7.31, 25.411], [6.668, 9.18, 21.353], [8.193, 2.144, 19.946], [7.766, 9.055, 25.036], [3.987, 9.051, 23.651], [-0.147, 0.306, 23.936], [7.767, 2.055, 25.04], [1.292, 7.732, 19.523], [7.767, 5.556, 25.043], [2.515, 5.55, 25.046], [-0.148, 7.306, 23.937], [3.66, 7.303, 25.468], [4.029, 0.35, 19.878], [3.665, 3.801, 25.47], [5.307, 1.984, 19.876], [5.101, 7.303, 23.94], [5.891, 7.3, 21.666], [3.989, 5.553, 23.657], [9.304, 0.427, 20.224], [1.218, 7.302, 25.413], [-0.144, 3.806, 23.941], [3.313, 5.623, 19.813], [1.737, 8.894, 21.347], [8.911, 0.303, 25.461], [9.238, 9.057, 23.645], [0.292, 5.382, 19.912], [3.659, 0.298, 25.464], [1.269, 2.062, 23.457], [8.748, 4.364, 18.397], [0.142, 3.707, 21.876], [3.58, 8.826, 20.137], [1.299, 1.056, 18.211], [5.106, 3.805, 23.944], [6.139, 4.63, 19.228], [1.481, 2.035, 21.372], [5.324, 0.201, 21.727], [3.992, 2.055, 23.657], [1.265, 9.054, 23.454], [8.915, 3.804, 25.464], [5.101, 0.303, 23.938], [8.453, 0.031, 18.226], [9.769, 7.197, 19.847], [1.222, 3.805, 25.418], [2.986, -0.014, 18.148], [9.239, 5.556, 23.654], [8.735, 7.701, 18.068], [1.412, 3.207, 17.589], [4.501, 5.523, 16.015], [0.499, -0.358, 19.352], [8.445, 8.842, 20.316], [6.194, 1.889, 13.265], [2.607, 7.595, 12.702], [6.049, 7.224, 17.795], [0.045, 7.476, 21.732], [7.468, 9.016, 18.11], [8.634, 4.579, 14.764], [4.917, 3.172, 13.861], [-0.002, 0.928, 16.633], [2.654, 4.214, 16.877], [8.632, 1.128, 15.818], [7.831, 3.803, 21.723], [6.307, 7.479, 14.529], [9.825, 3.598, 13.694], [7.144, 4.133, 17.722], [7.09, 5.156, 16.179], [3.153, 7.558, 18.563], [5.407, 7.02, 16.105], [6.065, 9.512, 19.326], [4.04, 3.722, 17.867], [9.623, 5.894, 15.178], [2.692, 3.306, 15.263], [7.495, 5.484, 13.431], [8.352, 5.927, 20.498], [4.044, 8.104, 16.294], [7.419, 2.806, 14.261]]}, "run_times": ["melt and quench of 2 cells with the learned potential PET-MAD, 64 runs (174 atoms): 2,205 to 5,605 s each on 4 vCPUs (AMD EPYC, Intel Xeon).", "r²SCAN relaxation, 128 runs (174 atoms): 479 to 16,549 s each on 16 vCPUs (AMD EPYC, Intel Xeon).", "HSE06 single point, 4 runs (174 atoms): 662 to 1,140 s each on 16 vCPUs (AMD EPYC, Intel Xeon)."]}